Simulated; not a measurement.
{"formula": "Sr2GeSe2S2", "space_group": "Ama2", "property": "Seebeck coefficient against doping and temperature", "of": {"carriers": "holes"}, "method": {"name": "Boltzmann equation at a constant relaxation time, on HSE06's bands with spin–orbit coupling, as our own script fitted them to its levels and r²SCAN's", "program": "The DFT code and BoltzTraP2 26.3.1", "known_error": "In our only tests with gaps over 1 eV in r²SCAN, on three oxides and TiCoSb, whose gaps reach 2.2 eV, it fell short of all 14 measured coefficients, typically by a third. Our checks add no k-points between the lines that a note describes, so a value can occasionally be off by several times what they show, above all where many bands cross near an edge, as in a supercell."}, "notes": ["Each mass is that of one parabolic band with as many holes and the same conductivity or Seebeck coefficient.", "The values without an axis are for grains of all orientations side by side.", "While one sign of carrier conducts, the coefficient depends on how the relaxation time changes with energy, and not on its length. The second set of values has scattering in proportion to the density of states, which in doped crystals missed measurements by more, nearly always falling short, and sometimes had the wrong sign.", "The highest power factor is sought among the dopings of 10¹⁷ to 10²¹ per cm³ that give the coefficient the carriers' own sign, and leave the Fermi level within 0.5 eV of the gap.", "Doping only moves the Fermi level in the static crystal's bands, which is crude at 10²¹ per cm³. Phonon drag and polarons are left out, and whether the crystal can be so doped or so heated isn't calculated.", "The remaining notes are on the crystal's structure and ground state.", "The gap in r²SCAN+rVV10 is typically 20 to 30% too narrow, by our tests."], "structure": {"cell": {"a": 10.034, "b": 10.278, "c": 7.245}, "sites": [["Sr", "4a", 0, 0, 0], ["Sr", "4b", 0.25, 0.1815, 0.4553], ["Ge", "4b", 0.25, 0.2818, 0.9604], ["Se", "8c", 0.0583, 0.2917, 0.1479], ["S", "4b", 0.25, 0.0867, 0.8275], ["S", "4b", 0.25, 0.4295, 0.7341]], "relaxed_in": "r²SCAN+rVV10", "starting_structure": "a calculated one, made by putting other elements into a structure from the Materials Project or the Crystallography Open Database and relaxing it with the learned potential PET-OMat"}, "values": {"net_doping_per_cm3": [1e+18, 1e+19, 1e+20, 1e+21], "seebeck_coefficient_microvolt_per_K": {"300 K": [573, 379, 209, 76], "600 K": [696, 498, 304, 127], "900 K": [750, 552, 355, 166]}, "seebeck_coefficient_with_scattering_by_density_of_states_microvolt_per_K": {"300 K": [451, 257, 96, 19], "600 K": [590, 393, 204, 53], "900 K": [664, 466, 271, 93]}, "seebeck_coefficient_by_axis_microvolt_per_K": {"a": {"300 K": [550, 356, 190, 67], "600 K": [681, 483, 290, 119], "900 K": [741, 543, 346, 160]}, "b": {"300 K": [598, 403, 226, 87], "600 K": [710, 512, 317, 135], "900 K": [760, 562, 364, 173]}, "c": {"300 K": [598, 403, 228, 79], "600 K": [707, 509, 314, 130], "900 K": [756, 557, 360, 168]}}, "conductivity_over_relaxation_time_1e18_per_ohm_m_s": {"300 K": [0.021, 0.21, 1.9, 14], "600 K": [0.014, 0.14, 1.3, 10], "900 K": [0.0094, 0.094, 0.92, 7.6]}, "conductivity_over_relaxation_time_by_axis_1e18_per_ohm_m_s": {"a": {"300 K": [0.033, 0.33, 2.7, 17], "600 K": [0.018, 0.18, 1.7, 13], "900 K": [0.012, 0.12, 1.2, 9.3]}, "b": {"300 K": [0.0087, 0.086, 0.83, 7.0], "600 K": [0.0066, 0.066, 0.65, 5.4], "900 K": [0.0048, 0.048, 0.47, 4.0]}, "c": {"300 K": [0.022, 0.21, 2.1, 17], "600 K": [0.016, 0.16, 1.6, 13], "900 K": [0.012, 0.12, 1.1, 9.6]}}, "fermi_level_below_the_valence_band_top_eV": {"300 K": [-0.1, -0.04, 0.03, 0.14], "600 K": [-0.28, -0.16, -0.04, 0.11], "900 K": [-0.5, -0.32, -0.14, 0.06]}, "conductivity_mass_in_electron_masses": {"300 K": [1.3, 1.4, 1.5, 2.0], "600 K": [2.0, 2.1, 2.1, 2.7], "900 K": [3.0, 3.0, 3.1, 3.7]}, "seebeck_mass_in_electron_masses": {"300 K": [1.8, 1.9, 2.2, 2.6], "600 K": [2.4, 2.4, 2.4, 2.4], "900 K": [2.4, 2.4, 2.4, 2.4]}, "highest_power_factor_over_relaxation_time_1e10_W_per_m_K2_s": {"300 K": 10, "600 K": 18, "900 K": 21}, "doping_at_that_power_factor_per_cm3": {"300 K": 4e+20, "600 K": 5e+20, "900 K": 8e+20}, "seebeck_coefficient_at_that_power_factor_microvolt_per_K": {"300 K": 134, "600 K": 174, "900 K": 187}, "gap_of_these_bands_eV": 3.12}, "ground_state": {"method": "r²SCAN+rVV10", "program": "dft", "energy_above_hull_meV_per_atom": 0, "magnetic_order": "none"}, "notes_on_the_results": {"notes": ["The bands are r²SCAN's, corrected by a fit to HSE06's own levels at 37 k-points. Near the edges the fit misses a point that is left out of it by about 4 meV, on average.", "The bands have a gap of 3.12 eV, against a gap of 2.54 eV in r²SCAN with spin–orbit coupling.", "Within 0.3 eV of their top, the valence bands have maxima at Γ (one valley), at the zone-boundary point k = (0, 1, 0) (one valley, 0.04 eV lower), at Γ (one valley, 0.06 eV lower), at a point near k = (0, 0.83, 0) (2 valleys, in one spin–orbit branch, 0.16 eV lower) and further off at other points. Here k is in the reciprocal axes of the conventional cell. Valleys with a barrier of under 15 meV between them count as one. Where the coupling parts the spins, a valley that is named for a point may lie beside it. Where two bands cross, the interpolation can make the crossing look like a valley.", "The sums count the calculated bands' states within 1.2 eV of the band edges, with BoltzTraP2's limit on the Fermi function's argument (fd._FD_XMAX) set to 60. For the second set, our script finds the mean squared velocity at each energy in bins of 0.005 meV, on up to eight randomly shifted k-meshes.", "BoltzTraP2 interpolated the bands from 389 k-points that symmetry leaves distinct, and misses further points near the edges by about 1 meV. The crystal's lattice planes lie up to 10.0 Å apart, so each k-point near a band edge was put on a line of 12 across the zone, at right angles to those planes. As a check, the sums were repeated with lines of half as many, and with a Fourier series that is smoother from one line to the next, each time with other random shifts. That changes the given tables of Seebeck coefficients and conductivities by 1% or less, with a coefficient's size taken as at least 86 μV/K and at most 500."]}, "run_times": {"this_property": ["r²SCAN single point, 2 runs (14 atoms): 19 s (32 k-points) and 36 s (108 k-points) on 4 vCPUs (AMD EPYC).", "r²SCAN single point with band energies (14 atoms, 32 k-points, bands at 54 k-points): 17 s on 16 vCPUs (AMD EPYC).", "r²SCAN single point with band energies (14 atoms, 32 k-points, bands at 8 k-points): 20 s on 4 vCPUs (AMD EPYC).", "r²SCAN+SOC single point with band energies, 4 runs (14 atoms, 32 k-points): from 29 s (bands at 26 k-points) to 2.0 min (bands at 82 k-points) on 16 vCPUs, summing to 4.3 min.", "Gaussian-process model of a hybrid's correction to the bands, 3 runs: 1 s each on 4 vCPUs (AMD EPYC), summing to 3 s.", "HSE06+SOC single point with band energies, 3 runs (14 atoms, 16 k-points, light settings): from 3.0 min (bands at 9 k-points) to 5.1 min (bands at 12 k-points) on 32 vCPUs (Intel Xeon), summing to 11 min.", "r²SCAN+SOC single point with band energies, 3 runs (14 atoms, 32 k-points): from 3.5 min (bands at 94 k-points) to 9.7 min (bands at 93 k-points) on 16 vCPUs (Intel Xeon), summing to 17 min.", "BoltzTraP2, band interpolation and Boltzmann transport, 3 runs (14 atoms, 24 bands): from 17 s (389 irreducible k-points) to 18 s (263 irreducible k-points) on 4 vCPUs (AMD EPYC), summing to 53 s.", "BoltzTraP2, band interpolation and search for valleys (14 atoms, 24 bands, 115 irreducible k-points): 3 s on 4 vCPUs (AMD EPYC).", "Together these used 12 vCPU-hours."]}}